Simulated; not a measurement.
{"formula": "K4HoAc3S8", "space_group": "R-3m", "property": "effective masses", "method": {"name": "r²SCAN+rVV10 without spin–orbit coupling or phonons, as the bare bands' conductivity masses, averaged over each edge's carriers at 300 K", "program": "Our DFT code and BoltzTraP2 26.3.1", "known_error": "We have no test with 4f electrons in the core, and in our tests against HSE06 with spin–orbit coupling, r²SCAN's mean masses were 8% off for the electrons of 12 semiconductors and 13% off for the holes of nine, which were mostly too light."}, "notes": ["A carrier's mass is the harmonic mean over directions.", "The distance to the next band is the least at one k-point, among the states within 0.1 eV of the edge.", "Spin–orbit coupling on its heavy atoms can change the masses markedly.", "Real 4f levels, which are left out, can lie within the gap, and then take the place of a band edge.", "Spin–orbit coupling splits a degenerate valence top, and can make the holes' density-of-states mass lighter.", "The calculated cell is nearly 4 copies of a smaller one. That folds the bands, so the next band can be the same one, brought from another wavevector.", "The remaining notes are on the crystal's structure and ground state.", "Ho is calculated as trivalent, with its 4f electrons held in the core, so their moment and levels are left out. Its PAW file is pslibrary's, regenerated with an added f projector that was set by agreement with VASP.", "The gap in r²SCAN+rVV10 is usually too narrow, but the 4f levels that are left out, above all Pr's and Tb's, can really lie inside a wide gap, and make the real one narrower still.", "The ground state's values with spin–orbit coupling are our DFT code's without it, plus the changes that VASP finds in r²SCAN, since our DFT code can't add it with our PAW files that hold 4f electrons in the core."], "values": {"electron_mass_mₑ": 0.62, "electron_masses_by_direction_mₑ": {"in the ab plane": 0.55, "along c": 0.87}, "electron_density_of_states_mass_mₑ": 0.6, "effective_density_of_conduction_states_at_300_K_per_cm3": 1.2e+19, "distance_to_the_next_conduction_band_eV": 0.15, "hole_mass_mₑ": 1.8, "hole_masses_by_direction_mₑ": {"in the ab plane": 1.4, "along c": 4.2}, "hole_density_of_states_mass_mₑ": 2.9, "effective_density_of_valence_states_at_300_K_per_cm3": 1.3e+20, "distance_to_the_next_valence_band_eV": 0.0}, "structure": {"cell": {"a": 8.617, "c": 21.883}, "sites": [["K", "3a", 0, 0, 0], ["K", "9e", 0.5, 0, 0], ["Ho", "3b", 0, 0, 0.5], ["Ac", "9d", 0.5, 0, 0.5], ["S", "6c", 0, 0, 0.2407], ["S", "18h", 0.157, 0.843, 0.5704]], "relaxed_in": "r²SCAN+rVV10", "starting_structure": "a calculated one from the Alexandria database"}, "ground_state": {"method": "r²SCAN+rVV10", "program": "our DFT code", "energy_above_hull_meV_per_atom": 23, "magnetic_order_without_4f_moments": "none"}, "notes_on_the_results": {"notes": ["Two bands meet at the valence top, to within 5 meV."]}, "run_times": {"this_property": ["Our DFT code, r²SCAN+rVV10 single point with band energies, 6 runs (16 atoms, 3×3×3 k-mesh): from 8 s (bands at 19 k-points) to 35 s (bands at 320 k-points) on 16 vCPUs, summing to 2.3 min.", "BoltzTraP2, band interpolation and Boltzmann transport (16 atoms, 12 bands, 420 irreducible k-points): 11 s on 4 vCPUs (AMD EPYC).", "Together these used 38 vCPU-minutes."]}}